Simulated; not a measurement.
{"formula": "InAl", "space_group": "P2_1/m", "property": "optical response and colour of a metal", "method": {"name": "r²SCAN", "program": "dft", "known_error": "In our tests on 21 metals, its reflectance near 633 nm missed the measured one by 4 percentage points in the median, but by 19 to 28 in copper, TiN and AuAl₂, and in an earlier test by 38 in VN."}, "notes": ["The spectrum is that of independent particles, without local fields or spin–orbit coupling. The free electrons' damping isn't calculated, but taken as 0.1 eV. The transitions between bands are smeared by 0.1 eV, and their lifetimes, which would smooth peaks and dips, are left out.", "A reflectance is a flat surface's at normal incidence, and the colour is that of its mirror reflection in daylight. They and ε are means over polarisations. The film is free-standing and has that mean ε, and the sunlight is AM1.5G. The sphere is far smaller than the wavelength, and a value for a range is a mean over photon energy.", "The lowest plasmon is taken as the first energy at which ε₁ rises through zero with an ε₂ under 2, or under 5 if that zero is sharp. The strongest peak of energy loss can lie far higher. Over 8 eV ε₁ often grazes zero, so the plasmon can be many eV wide, and another zero could have counted. Its energy hasn't been tested against measurement."], "values": {"unscreened_plasma_energy_of_free_electrons_eV": 10.4, "least_unscreened_plasma_energy_over_polarisations_eV": 9.9, "polarisation_of_plasmon_and_onset": "in the direction in which the crystal conducts best", "lowest_plasmon_eV": 12.57, "interband_onset_eV": null, "reflectance_percent": {"450 nm": 93, "550 nm": 91, "633 nm": 91, "650 nm": 90}, "permittivity_at_633_nm": {"ε1": -51, "ε2": 21}, "interband_ε2": {"0.5 eV": 116, "0.75 eV": 77, "1 eV": 61, "1.25 eV": 74, "1.5 eV": 39, "2 eV": 18, "3 eV": 3.6, "5 eV": 0.89}, "plasmonic_quality_−ε1/ε2_at_633_nm": 2.5, "colour_CIELAB": {"L*": 97, "a*": 0, "b*": -1, "C*": 1}, "sunlight_absorbed_by_an_opaque_piece_percent": 9, "daylight_through_a_10_nm_film_percent": 10, "width_of_hyperbolic_range_eV": 0.0, "absorption_of_a_small_sphere_in_water_um2_per_um3": {"400 to 700 nm": 2.3, "700 to 1350 nm": 0.85}, "mean_interband_ε2_from_800_to_2500_nm": 70}, "structure": {"cell": {"a": 3.033, "b": 3.069, "c": 9.219, "beta": 98.64}, "sites": [["In", "2e", 0.0816, 0.25, 0.1556], ["Al", "2e", 0.2964, 0.25, 0.5988]], "relaxed_in": "r²SCAN", "starting_structure": "a calculated one from the Alexandria database"}, "ground_state": {"method": "r²SCAN", "program": "dft", "energy_above_hull_meV_per_atom": 114, "magnetic_order": "none"}, "notes_on_the_results": {"notes": ["The free electrons' plasma energy is 10.40 eV (11.1 along b, 10.1 at 21° from a and 9.9 at 13° from c). The plasmon is given for light polarised in the direction in which the crystal conducts best. With the transitions between bands, the lowest plasmon lies at 12.57 eV, where that polarisation's ε₁ rises through zero and ε₂, with the free electrons' part, is 0.06.", "For light polarised in the direction in which the crystal conducts best, the ε₂ of the transitions between bands is already over 1 at 0.3 eV, the lowest energy that is looked at, so no onset is given. But it falls under 1 higher up. Counting only energies below 5 eV, it stays there longest from 4.55 eV, and that stretch lasts up to 19 eV, as far as is looked. A clear window, in which it stays under 1 just above the plasmon, is looked for only where the plasmon lies under 5 eV.", "At 633 nm, depending on the polarisation, the reflectance runs from 89 to 92%, a contrast of 3 points.", "The absorption of a small sphere of it in water has no strong, clear peak between 0.5 and 5 eV, but rises to 36 μm² per μm³ by 5 eV. The sphere's plasmon needs ε₁ near −3.5 and a small ε₂."]}, "run_times": {"this_property": ["r²SCAN single point with independent-particle optics (4 atoms, 672 k-points, 336-point k-mesh for the optics, 43 bands, k·p interpolation between the k-points): 1.8 min on 4 vCPUs (Intel Xeon)."]}}